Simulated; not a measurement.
{"formula": "ZnS2", "space_group": "Pa-3", "property": "relaxed structure and ground state", "method": {"name": "rVV10", "program": "VASP 6.6.1", "in_general": "The crystal is relaxed with density functional theory in VASP, a plane-wave PAW code, using rVV10, a nonlocal van der Waals functional, with spin. DFT starts from a learned potential's guess (PET-MAD or PET-OMat) where that lies near the starting structure, and from the starting structure too where the guess goes far. A few collinear magnetic orders are tried wherever a moment survives, and the relaxation keeps the starting symmetry unless such an order lowers it. All this is at 0 K, for perfectly ordered crystals, without zero-point energy, spin–orbit coupling or a Hubbard U. VASP gives the energies, forces and stresses, and our own optimiser moves the atoms and the cell, with the stress corrected for the finite cutoff."}, "values": {"volume_Å3_per_atom": 18.32, "density_g_per_cm3": 3.91, "formation_energy_eV_per_atom": -0.445, "band_gap_eV": 1.3, "least_direct_gap_eV": 1.63, "magnetic_order": "none"}, "structure": {"cell": {"a": 6.035}, "sites": [["Zn", "4a", 0, 0, 0], ["S", "8c", 0.3995, 0.3995, 0.3995]], "relaxed_in": "rVV10", "starting_structure": "a calculated one from the Materials Project", "before_relaxation": {"space_group": "Pa-3", "cell": {"a": 5.945}, "sites": [["Zn", "4a", 0, 0, 0], ["S", "8c", 0.3998, 0.3998, 0.3998]]}}, "notes_on_the_results": {"notes": ["Relaxed ZnS₂: space group Pa-3, 12 atoms in the primitive cell, 18.32 Å³ per atom, 3.91 g/cm³", "Neighbours: Zn has 6 S at 2.56 Å [ZnS₆ octahedron, angles 87 to 93°]. S has 1 S at 2.10 Å and 3 Zn at 2.56 Å.", "Formation energy: −0.445 eV per atom, from hcp Zn (space group P6_3/mmc) and orthorhombic S₈ (space group Fddd).", "Magnetism: no moments survive from a start with parallel spins.", "Band gap (rVV10): 1.30 eV, indirect, from Γ to a point near k = (0.2, 0.2, 0.2). The least direct gap is 1.63 eV, at a point near k = (0.27, 0, 0). Here k is in the reciprocal axes of the conventional cell."]}, "run_times": {"this_calculation": ["VASP, rVV10 single point, 2 runs (12 atoms): 31 s (3×3×3 k-mesh, spin-polarised, light settings) and 33 s (5×5×5 k-mesh) on 16 vCPUs (Intel Xeon).", "The learned potential PET-OMat, finite-difference Hessian to precondition DFT's relaxation (12 atoms): 11 s on 4 vCPUs (AMD EPYC).", "VASP, rVV10 relaxation (12 atoms, 3×3×3 k-mesh, 3 steps): 52 s on 16 vCPUs (Intel Xeon).", "VASP, rVV10 single point with band energies (12 atoms, 54 k-points, bands at 54 k-points): 58 s on 16 vCPUs (Intel Xeon).", "Together these used 47 vCPU-minutes."]}}